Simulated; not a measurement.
{"title": "On amorphous Al₂O₃ with 7.2 F per nm², one Al atom takes 3 acac in exchange for the surface's halide", "sort": "ligand exchange", "process": "A model of a step in thermal atomic layer etching. Materials and reagents are varied systematically, so this pair needn't be a known or workable etch.", "surface": "amorphous Al₂O₃ with 7.2 F per nm². The reacting atom is one of the top Al atoms, chosen for its bonds to F. It starts with 2 O and 2 F as neighbours, of which 1 F is terminal.", "notation": "Each energy is that of its equation's right side less the left, so it's negative where energy is released. What isn't in square brackets is a gas. acac is acetylacetonate.", "series": [{"series": "On fluorides and fluorinated surfaces, a metal atom takes 3 acac in exchange for the surface's halide", "what_changes": "the surface", "here": "amorphous Al₂O₃ with 7.2 F per nm²"}, {"series": "On surfaces of Al₂O₃ that end in a halide, a metal atom takes 3 acac in exchange for the surface's halide", "what_changes": "the face or the site", "here": "amorphous Al₂O₃ with 7.2 F per nm²"}, {"series": "On amorphous Al₂O₃ with 7.2 F per nm², one Al atom takes 3 of an anionic ligand in exchange for the surface's halide", "what_changes": "the ligand", "here": "acac"}, {"series": "On amorphous Al₂O₃ with 7.2 F per nm², one Al atom takes one acac after another", "what_changes": "their number", "here": 3}, {"series": "On fluorides and fluorinated surfaces, a metal atom takes as many acac as its valence", "what_changes": "the surface", "here": "amorphous Al₂O₃ with 7.2 F per nm²"}], "method": {"slab": "The slab was cut from a glass that the learned potential PET-MAD-S 1.6 quenched from the melt, and that r²SCAN+rVV10 relaxed to zero stress. Its lower part is held, and carries three split water molecules. That potential placed the water, and annealed the slab, and r²SCAN+rVV10 then chose among several forms. The top's F atoms took the places of the hydroxyls from four split water molecules. A search with that potential then led to a lower form of its top, which DFT confirmed and relaxed. For this record DFT relaxed all but the 52 held atoms of the slab's 103 (Al₃₆H₆O₅₃F₈), in a periodic cell of 10.36 by 10.70 Å at 90° (1.11 nm²) that is 30 Å high.", "dft": "Plane-wave PAW DFT in our DFT code, with a cutoff of 570 eV (around which the plane waves fade out), the Γ point alone, Gaussian smearing of 0.02 eV and a dipole correction. Each gas is one molecule in a box, at the same cutoff. Structures were converged on r²SCAN+rVV10's own forces, to 0.03 eV/Å unless a doubt says otherwise, by our optimiser, in which a learned potential only chooses the next point. Each energy is then a single point with a search for lower electronic states, magnetic ones included. The values in HSE06-D3(BJ), rev-vdW-DF2, RPBE and ωB97M-V are such single points on r²SCAN+rVV10's structures, and not those methods' own minima or saddles. RPBE has no dispersion term, so can put a state that dispersion binds, as it does a large adsorbed molecule, far too high.", "search": "Each changed surface was searched with the potential PET-MAD-S 1.6, learned from r²SCAN without spin, with D3(BJ) added, in 432 to 576 relaxations from random starts, short hot dynamics, ligands placed anew and hops of anions. Only forms in which every ligand is whole and bonded to the reacting atom, and no other metal atom has moved by over 1.6 Å, were counted. Those counts include a deeper search, from new starts and with more moves of anions, for the surface with 2 acac on its Al atom and 2 F fewer, the surface with 3 acac on its Al atom and 3 F fewer and the surface without its Al atom and 3 F. More starts were then made from these states' forms and their relatives' (with other ligands, or more or fewer, on this slab or a like one), and most were first relaxed and ranked with a second learned potential. Such a start led DFT to the given form of [the surface with 2 acac on its Al atom and 2 F fewer] and [the surface with 3 acac on its Al atom and 3 F fewer]. This record's counts and times leave out that ranking, and the starts that weren't kept. Molecules' shapes and spins were searched with the learned potential OrbMol-v2. DFT relaxed the lowest one or few of each, and its own lowest is given. A lower form may exist."}, "known_errors": ["This sort missed our check against the temperatures at which chlorosilanes and TiCl₄ begin to etch fluoride powders, which tests only an order. Over 17 cases, the energy of an atom's whole removal from one flat face in r²SCAN+rVV10 put 28 of 38 like pairs (74%) in the measured order, where the mark was 75% and chance gives 50%. Those cases rest on seven slabs, and no other ligand or sort of surface was tested.", "A search with twice the effort and another seed led DFT to a form of one of the changed surfaces over 0.1 eV lower in 11 of 46 repeated cases (by up to 1.33 eV). Those repeats were made without any deeper search. On halides, slabs with 1.5 to 2.1 times the atoms changed 12 cases' energies by 0.076 eV on average (2.1% of their mean size), and by at most 0.22. VASP, on the same structures and where it found the same total moments, changed 26 cases' energies by 0.035 eV on average (1.3% of their mean size), and by at most 0.18. A finer k-mesh changed 24 cases' energies by 0.007 eV on average (0.2% of their mean size), and by at most 0.08.", "With two or more ligands on the atom, one search alone can miss a far lower form. ", "Molecules and crystals passed our check of the changes between like cases, against measured or tabulated enthalpies, which include the vibrations that these energies lack. r²SCAN+rVV10's mean errors, with their shares of the enthalpies' mean size, were 0.17 eV (5%) for 19 sublimations of halides, 0.10 eV (9%) for 13 gaseous dimers and adducts, 0.31 eV (33%) for 9 gas reactions that each exchange two to four F for Cl (half of it from InF₃ alone) and 0.33 eV (35%) for 4 reactions that form gaseous acetylacetonates. In the first two groups its values mostly lie above the enthalpies. On r²SCAN+rVV10's structures the four shares were 4, 8, 50 and 52% in HSE06-D3(BJ); 11, 10, 39 and 46% in rev-vdW-DF2; 43, 42, 41 and 53% in RPBE; 4, 5, 35 and 24% in ωB97M-V.", "Energies are electronic ones, extrapolated to no smearing, with no zero-point, thermal or entropy terms and no spin–orbit coupling. They hold for this slab and coverage, and the slab's size wasn't varied for this case.", "These are differences between minima. No barrier was calculated, nor any decomposition of the ligands, and each gas is the one written molecule, though some would condense or form larger ones."], "doubts": ["This is one patch of 1.1 nm² of one glass, whose sites differ from each other and from other patches'.", "Some of these results are doubtful; see the notes after them."], "values": [{"quantity": "energy to take up the last ligand from its acid", "definition": "[the surface with 2 acac on its Al atom and 2 F fewer] + Hacac → [the surface with 3 acac on its Al atom and 3 F fewer] + HF", "eV": {"r²SCAN+rVV10": 0.66, "HSE06-D3(BJ)": 0.57, "rev-vdW-DF2": 0.86, "ωB97M-V": 0.44}}, {"quantity": "energy for the atom to leave with its ligands", "definition": "[the surface with 3 acac on its Al atom and 3 F fewer] → [the surface without its Al atom and 3 F] + Al(acac)₃", "eV": {"r²SCAN+rVV10": 2.67, "HSE06-D3(BJ)": 2.69, "rev-vdW-DF2": 2.04, "ωB97M-V": 2.9}}, {"quantity": "energy for the atom to leave as its plain halide", "definition": "[the starting surface] → [the surface without its Al atom and 3 F] + AlF₃", "eV": {"r²SCAN+rVV10": 3.32, "HSE06-D3(BJ)": 3.21, "rev-vdW-DF2": 2.76, "RPBE": 1.75, "ωB97M-V": 3.16}, "agreement": "The 4 methods with dispersion agree on the sign, and span 0.56 eV, or 17% of r²SCAN+rVV10's value. RPBE, without dispersion, has the same sign as r²SCAN+rVV10."}, {"quantity": "energy of the whole removal from this site", "definition": "[the starting surface] + 3 Hacac → [the surface without its Al atom and 3 F] + Al(acac)₃ + 3 HF", "eV": {"r²SCAN+rVV10": 2.11, "HSE06-D3(BJ)": 2.04, "rev-vdW-DF2": 1.86, "RPBE": 1.55, "ωB97M-V": 1.82}, "agreement": "The 4 methods with dispersion agree on the sign, and span 0.29 eV, or 14% of r²SCAN+rVV10's value. RPBE, without dispersion, has the same sign as r²SCAN+rVV10."}, {"quantity": "energy to take up the last ligand from another reagent", "definition": "[the surface with 2 acac on its Al atom and 2 F fewer] + Sn(acac)₂ → [the surface with 3 acac on its Al atom and 3 F fewer] + SnF(acac)", "eV": {"r²SCAN+rVV10": 0.43, "HSE06-D3(BJ)": 0.34, "rev-vdW-DF2": 0.59, "ωB97M-V": 0.3}}, {"quantity": "energy of the whole removal from this site by that reagent", "definition": "[the starting surface] + 3 Sn(acac)₂ → [the surface without its Al atom and 3 F] + Al(acac)₃ + 3 SnF(acac)", "eV": {"r²SCAN+rVV10": 1.42, "HSE06-D3(BJ)": 1.35, "rev-vdW-DF2": 1.07, "RPBE": -0.15, "ωB97M-V": 1.37}, "agreement": "The 4 methods with dispersion agree on the sign, and span 0.35 eV, or 25% of r²SCAN+rVV10's value. RPBE, without dispersion, has the opposite sign to r²SCAN+rVV10."}], "notes": ["With 2 acac, the Al atom has moved 2.8 Å from its site.", "With 3 acac, the Al atom has moved 2.9 Å from its site."], "states": {"about": "All of these are r²SCAN+rVV10's, unless a key names another method. An atom's number is its place in the cell, and a bonded neighbour is any atom within about 1.3 times the sum of the covalent radii. A slab's gap and edges are those of the whole thin slab at its k-points, surface states and underside included, so they aren't the material's own. Where a molecule has no bound empty level, its LUMO is a state of its box. The dipole is the whole cell's, and is positive where its positive end is on top. Numbers differ from state to state. Positions are those of the reacting atom, its ligands and their bonded neighbours, or of the atoms around a vacancy, with the vacuum along +z.", "each": [{"state": "the starting surface", "formula": "Al₃₆H₆O₅₃F₈", "bonded_neighbours_Å": {"Al84": "F101 1.64, F100 1.75, O86 1.78, O87 1.80"}, "bonds_that_tie_it_to_the_surface_Å": {"Al84": [1.75, 1.78, 1.8]}, "bader_charges_e": {"Al84": 2.6}, "gap_eV": {"r²SCAN+rVV10": 4.63, "HSE06-D3(BJ)": 5.66}, "band_edges_from_the_vacuum_eV": {"r²SCAN+rVV10": {"highest_filled": -8.27, "lowest_empty": -3.63}, "HSE06-D3(BJ)": {"highest_filled": -9.13, "lowest_empty": -3.47}}, "dipole_e_Å": -1.2, "positions_Å": "Al84 7.92 0.13 15.73; O86 7.71 1.89 15.75; O87 6.61 -0.63 14.77; F100 9.49 0.29 14.96; F101 8.12 -0.68 17.14"}, {"state": "the surface with 2 acac on its Al atom and 2 F fewer", "formula": "Al₃₆C₁₀H₂₀O₅₇F₆", "other_starts_relaxed_by_dft_lie_higher_by_eV": [0.41, 0.64, 0.68, 0.72, 0.74], "bonded_neighbours_Å": {"Al84": "F101 1.81, O122 1.83, O116 1.83, O102 1.84, O87 1.86, O78 2.34"}, "bonds_that_tie_it_to_the_surface_Å": {"Al84": [1.81, 1.86, 2.34]}, "ligands'_bonds_to_metal_atoms_Å": ["acac: O102–Al84 1.84, O108–Al89 1.79", "acac: O116–Al84 1.83, O122–Al84 1.83"], "rise_from_its_starting_place_Å": 0.68, "bader_charges_e": {"Al84": 2.62, "O102": -1.35, "O108": -1.37, "O116": -1.35, "O122": -1.35, "sum over the ligands": -1.72}, "gap_eV": {"r²SCAN+rVV10": 3.34, "HSE06-D3(BJ)": 4.18}, "dipole_e_Å": 0.03}, {"state": "the surface with 3 acac on its Al atom and 3 F fewer", "formula": "Al₃₆C₁₅H₂₇O₅₉F₅", "other_starts_relaxed_by_dft_lie_higher_by_eV": [0.33, 0.47, 0.64, 0.71, 0.71], "bonded_neighbours_Å": {"Al83": "O129 1.81, O86 1.82, O115 1.82, O107 1.83, O77 2.16, F100 1.83"}, "bonds_that_tie_it_to_the_surface_Å": {"Al83": [1.82, 1.83, 2.16]}, "ligands'_bonds_to_metal_atoms_Å": ["acac: O101–Al88 1.80, O107–Al83 1.83", "acac: O115–Al83 1.82, O121–Al87 1.91, O121–Al88 2.04", "acac: O129–Al83 1.81, O135–Al72 1.87"], "rise_from_its_starting_place_Å": 0.44, "bader_charges_e": {"Al83": 2.64, "O101": -1.37, "O107": -1.36, "O115": -1.34, "O121": -1.42, "O129": -1.39, "O135": -1.35, "sum over the ligands": -2.63}, "gap_eV": {"r²SCAN+rVV10": 3.11, "HSE06-D3(BJ)": 3.95}, "band_edges_from_the_vacuum_eV": {"r²SCAN+rVV10": {"highest_filled": -5.45, "lowest_empty": -2.34}, "HSE06-D3(BJ)": {"highest_filled": -5.9, "lowest_empty": -1.95}}, "dipole_e_Å": 0.51, "positions_Å": "Al72 2.87 -2.32 14.82; O77 6.63 -3.51 14.92; Al83 5.93 -1.89 16.17; O86 6.63 -0.95 14.78; Al87 10.02 -3.77 14.30; Al88 7.57 -5.07 15.50; F100 4.64 -2.23 14.92; O101 7.10 -5.05 17.24; C102 6.71 -5.33 18.40; C103 7.46 -6.40 19.13; C104 5.68 -4.62 19.04; C105 5.00 -3.55 18.45; C106 3.96 -2.82 19.25; O107 5.20 -3.17 17.26; H108 7.67 -7.23 18.45; H109 6.94 -6.75 20.02; H110 8.43 -6.00 19.42; H111 5.42 -4.90 20.05; H112 2.98 -3.01 18.79; H113 4.12 -1.74 19.17; H114 3.95 -3.13 20.29; O115 7.52 -2.02 17.05; C116 8.15 -2.18 18.12; C117 7.85 -1.27 19.27; C118 9.19 -3.14 18.24; C119 9.70 -3.90 17.20; C120 10.90 -4.75 17.44; O121 9.16 -3.89 16.00; H122 6.77 -1.13 19.35; H123 8.28 -0.29 19.03; H124 8.26 -1.61 20.21; H125 9.70 -3.21 19.19; H126 10.72 -5.76 17.06; H127 11.15 -4.78 18.50; H128 11.75 -4.33 16.89; O129 5.27 -0.43 17.01; C130 4.47 0.47 17.41; C131 5.11 1.78 17.78; C132 3.08 0.36 17.51; C133 2.28 -0.69 17.04; C134 0.80 -0.50 17.05; O135 2.74 -1.81 16.61; H136 4.50 2.36 18.47; H137 5.22 2.36 16.86; H138 6.10 1.60 18.18; H139 2.55 1.24 17.86; H140 0.33 -1.31 17.61; H141 0.42 -0.59 16.02; H142 0.50 0.46 17.46"}, {"state": "Hacac", "formula": "C₅H₈O₂", "bonded_neighbours_Å": {"H1": "O8 1.03"}, "bader_charges_e": {"H1": 0.65, "O8": -1.2}}, {"state": "HF", "formula": "HF", "bonded_neighbours_Å": {"H1": "F2 0.92"}, "bader_charges_e": {"H1": 0.72, "F2": -0.72}}, {"state": "the surface without its Al atom and 3 F", "formula": "Al₃₅H₆O₅₃F₅", "other_starts_relaxed_by_dft_lie_higher_by_eV": [0.28, 0.71], "bonded_neighbours_Å": {"O84": "Al82 1.69, Al75 1.70", "Al82": "O74 1.68, O84 1.69, O53 1.78, O85 1.92", "Al72": "O74 1.68, O78 1.76, O70 1.80, O59 1.88", "O85": "Al60 1.76, Al51 1.79, Al82 1.92", "Al63": "O77 1.72, O52 1.79, O66 1.80, O48 1.81", "Al60": "O67 1.76, O85 1.76, O47 1.77, O48 1.79", "Al62": "O80 1.75, O67 1.79, O53 1.79, O69 1.83", "Al51": "O85 1.79, O38 1.80, O64 1.82, O59 1.85"}, "gap_eV": {"r²SCAN+rVV10": 4.07, "HSE06-D3(BJ)": 5.1}, "dipole_e_Å": -1.22, "positions_Å": "Al51 5.98 -0.50 11.75; Al60 8.16 1.92 12.06; Al62 6.11 3.45 13.72; Al63 11.06 1.40 13.57; Al72 7.09 -2.19 13.90; Al82 6.81 0.66 14.44; O84 8.17 1.27 15.23; O85 7.17 0.56 12.56"}, {"state": "Al(acac)₃", "formula": "AlC₁₅H₂₁O₆", "bonded_neighbours_Å": {"Al1": "O8 1.88, O2 1.88, O36 1.88, O16 1.88, O30 1.88, O22 1.88"}, "bader_charges_e": {"Al1": 2.62, "O2": -1.32, "O8": -1.32, "O16": -1.32, "O22": -1.32, "O30": -1.32, "O36": -1.32}, "homo_lumo_gap_eV": {"r²SCAN+rVV10": 3.59, "HSE06-D3(BJ)": 4.42}, "positions_Å": "Al1 10.84 9.76 11.18; O2 11.13 9.95 13.03; C3 12.07 9.47 13.73; C4 12.01 9.80 15.20; C5 13.12 8.70 13.23; C6 13.22 8.37 11.87; C7 14.37 7.53 11.39; O8 12.39 8.73 10.98; H9 12.02 10.88 15.32; H10 12.83 9.36 15.76; H11 11.06 9.44 15.60; H12 13.87 8.33 13.91; H13 13.98 6.63 10.92; H14 15.05 7.25 12.19; H15 14.91 8.08 10.62; O16 9.86 8.18 11.48; C17 8.62 8.04 11.68; C18 8.15 6.63 11.88; C19 7.70 9.10 11.73; C20 8.09 10.43 11.56; C21 7.06 11.53 11.63; O22 9.28 10.81 11.35; H23 8.40 6.05 10.99; H24 7.08 6.57 12.06; H25 8.69 6.19 12.71; H26 6.66 8.88 11.91; H27 7.09 12.09 10.70; H28 7.34 12.22 12.43; H29 6.06 11.15 11.80; O30 10.51 9.58 9.33; C31 10.87 10.33 8.38; C32 10.44 9.91 7.01; C33 11.63 11.50 8.55; C34 12.07 11.94 9.80; C35 12.88 13.19 9.92; O36 11.83 11.34 10.89; H37 9.35 9.84 6.99; H38 10.82 8.91 6.81; H39 10.77 10.59 6.24; H40 11.89 12.08 7.67; H41 12.35 13.90 10.56; H42 13.08 13.66 8.95; H43 13.83 12.96 10.41"}, {"state": "AlF₃", "formula": "AlF₃", "bonded_neighbours_Å": {"Al1": "F4 1.63, F3 1.63, F2 1.63"}, "bader_charges_e": {"Al1": 2.6, "F4": -0.87}}, {"state": "Sn(acac)₂", "formula": "SnC₁₀H₁₄O₄", "bonded_neighbours_Å": {"Sn1": "O8 2.15, O22 2.15, O2 2.26, O16 2.26"}, "bader_charges_e": {"Sn1": 1.45, "O22": -1.25}}, {"state": "SnF(acac)", "formula": "SnC₅H₇O₂F", "bonded_neighbours_Å": {"Sn1": "F2 1.96, O9 2.13, O3 2.13"}, "bader_charges_e": {"Sn1": 1.44, "F2": -0.76, "O9": -1.25}}]}, "notes_on_the_results": {"doubts": ["In the surface with 2 acac on its Al atom and 2 F fewer the ligands come within 2.8 Å of their periodic images, so its energy is that of a crowded layer.", "In the surface with 3 acac on its Al atom and 3 F fewer the ligands come within 2.4 Å of their periodic images, so its energy is that of a crowded layer."]}, "run_times": ["r²SCAN+rVV10 relaxation in our DFT code, with the learned potential PET-MAD choosing the steps, 19 runs (99 to 142 atoms): 34 to 247 s each on 16 vCPUs (AMD EPYC, AMD EPYC 9755, Intel Xeon, Intel Xeon 6975P-C).", "r²SCAN+rVV10 single point in our DFT code, with a search for lower electronic states, 19 runs (99 to 142 atoms): 38 to 270 s each on 16 vCPUs (AMD EPYC, AMD EPYC 9755, Intel Xeon, Intel Xeon 6975P-C).", "search for low forms with the learned potential PET-MAD and D3(BJ), 9 runs (99 to 142 atoms): 1,651 to 5,914 s each on 16 vCPUs (AMD EPYC, Intel Xeon).", "search for low forms with the learned potential PET-MAD and D3(BJ) (103 atoms): 2,153 s on 32 vCPUs (Intel Xeon).", "rev-vdW-DF2 single point in our DFT code, with a search for lower electronic states, 5 runs (99 to 142 atoms): 43 to 87 s each on 16 vCPUs (AMD EPYC, AMD EPYC 9755, Intel Xeon).", "RPBE single point in our DFT code, with a search for lower electronic states, 5 runs (99 to 142 atoms): 21 to 55 s each on 16 vCPUs (AMD EPYC, AMD EPYC 9755).", "HSE06-D3(BJ) single point in our DFT code, with a search for lower electronic states, 2 runs (99 to 103 atoms): 13 to 14 s each on one H200.", "ωB97M-V single point in our DFT code, with a search for lower electronic states, 2 runs (99 to 103 atoms): 22 to 26 s each on one H200.", "HSE06-D3(BJ) single point in our DFT code, with a search for lower electronic states, 2 runs (129 to 142 atoms): 14 to 18 s each on one H100.", "ωB97M-V single point in our DFT code, with a search for lower electronic states, 2 runs (129 to 142 atoms): 25 s each on one H100.", "search for a molecule's low forms with the learned potential OrbMol-v2, 6 runs (2 to 43 atoms): 16 to 1,112 s each on 8 vCPUs (AMD EPYC).", "r²SCAN+rVV10 relaxation of a molecule in our DFT code, with the learned potential OrbMol-v2 choosing the steps, 6 runs (2 to 43 atoms): 12 to 823 s each on 16 vCPUs (AMD EPYC).", "r²SCAN+rVV10 single point of a molecule in our DFT code, with a search for lower electronic states, 4 runs (2 to 16 atoms): 29 to 53 s each on 8 vCPUs (AMD EPYC).", "rev-vdW-DF2 single point of a molecule in our DFT code, with a search for lower electronic states, 4 runs (2 to 16 atoms): 18 to 34 s each on 8 vCPUs (AMD EPYC).", "RPBE single point of a molecule in our DFT code, with a search for lower electronic states, 4 runs (2 to 16 atoms): 9 to 20 s each on 8 vCPUs (AMD EPYC).", "HSE06-D3(BJ) single point of a molecule in our DFT code, with a search for lower electronic states, 3 runs (15 to 29 atoms): 13 to 19 s each on one H200.", "ωB97M-V single point of a molecule in our DFT code, with a search for lower electronic states, 4 runs (15 to 43 atoms): 21 to 31 s each on one H200.", "HSE06-D3(BJ) single point of a molecule in our DFT code, with a search for lower electronic states, 2 runs (2 to 4 atoms): 19 to 20 s each on 8 vCPUs (AMD EPYC).", "ωB97M-V single point of a molecule in our DFT code, with a search for lower electronic states, 2 runs (2 to 4 atoms): 63 to 66 s each on 8 vCPUs (AMD EPYC).", "r²SCAN+rVV10 single point of a molecule in our DFT code, with a search for lower electronic states, 2 runs (29 to 43 atoms): 47 to 74 s each on 16 vCPUs (AMD EPYC).", "rev-vdW-DF2 single point of a molecule in our DFT code, with a search for lower electronic states, 2 runs (29 to 43 atoms): 32 to 47 s each on 16 vCPUs (AMD EPYC).", "RPBE single point of a molecule in our DFT code, with a search for lower electronic states, 2 runs (29 to 43 atoms): 17 to 28 s each on 16 vCPUs (AMD EPYC).", "HSE06-D3(BJ) single point of a molecule in our DFT code, with a search for lower electronic states (43 atoms): 22 s on one H100.", "HSE06-D3(BJ) single point in our DFT code, with a search for lower electronic states (99 atoms): 328 s on 16 vCPUs (Intel Xeon).", "ωB97M-V single point in our DFT code, with a search for lower electronic states (99 atoms): 531 s on 16 vCPUs (Intel Xeon)."]}